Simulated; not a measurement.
{"formula": "YMnCuSi2", "space_group": "I-4m2", "property": "magnetic ordering temperature, exchange couplings and magnons", "method": {"name": "r²SCAN linear response, with a classical Monte Carlo", "program": "The DFT code and UppASD 6.0.2"}, "notes": ["The spins are turned slightly, with all the electrons free to relax, and the energy is mapped on E = −Σ J e·e over pairs of unit vectors, so a positive J favours parallel spins.", "The Curie–Weiss temperature is much rougher than an ordering temperature, and can have the wrong sign where couplings compete.", "A coupling's neighbours are the number of such pairs that an atom of its first site has, on average.", "The remaining notes are on the crystal's structure and ground state.", "r²SCAN can give a metal moments that are too large, or that the real one lacks, and can choose the wrong order."], "caution": "Some of these results are doubtful; see the notes after them.", "structure": {"cell": {"a": 3.986, "c": 10.235}, "sites": [["Y", "2a", 0, 0, 0], ["Mn", "2c", 0, 0.5, 0.25], ["Cu", "2d", 0, 0.5, 0.75], ["Si", "4e", 0, 0, 0.3838]], "relaxed_in": "r²SCAN", "starting_structure": "a calculated one from the Open Quantum Materials Database"}, "values": {"curie_temperature_K": 475, "mean_field_temperature_K": 634, "curie_weiss_temperature_K": 634, "model_keeps_the_order": true, "magnon_bandwidth_meV": 150, "mean_spins_with_what_they_induce_μB": {"Mn": 3.55}, "chief_couplings": [{"pair": "Mn–Mn", "distance_Å": 3.99, "neighbours": 4, "J_meV": 0.9}, {"pair": "Mn–Mn", "distance_Å": 5.64, "neighbours": 4, "J_meV": 12.4}, {"pair": "Mn–Mn", "distance_Å": 5.84, "neighbours": 8, "J_meV": 16.9}, {"pair": "Mn–Mn", "distance_Å": 8.12, "neighbours": 16, "J_meV": 0.9}, {"pair": "Mn–Mn", "distance_Å": 8.91, "neighbours": 8, "J_meV": -1.3}, {"pair": "Mn–Mn", "distance_Å": 9.88, "neighbours": 8, "J_meV": -3.2}, {"pair": "Mn–Mn", "distance_Å": 10.24, "neighbours": 2, "J_meV": 2.3}]}, "ground_state": {"method": "r²SCAN", "program": "dft", "energy_above_hull_meV_per_atom": 22, "magnetic_order": "ferromagnetic"}, "notes_on_the_results": {"notes": ["In this calculation it is a metal. The moment on Y (0.11 μB) counts as induced, and not as a spin. Induced moments are by Hirshfeld's partitioning.", "All of one atom's couplings add up to: Mn +164 meV. The model fades them out between 12 and 24 Å, and each sum is of the faded ones, though the chief couplings are given whole.", "In the model this order is stable against every small turn, so no spiral, canting or other order lies lower.", "The magnons are from linear spin-wave theory without anisotropy, and the stiffness D of ħω = Dq² is 237 meV Å², the geometric mean of three principal values that run from 150 to 600. That is an exchange stiffness A of 4.1 pJ/m. But the long waves depend too much on distant couplings for that to be given as a value. The higher magnons would be broadened by the electrons' spin flips.", "The response is on a k-mesh of 1,125 points, with a smearing of 0.1 eV.", "A metal's distant couplings converge slowly. In our test on 142 metals of up to 16 atoms, by the force theorem, a k-mesh 1.5 times as fine, with the couplings faded out by 36 Å, changed the mean-field temperature by a median 1%. It changed those stiffnesses and magnon speeds that we would give as values by a median 3%, and one in ten by over 14%, and it reversed the order's stability against small turns in 9 of the metals."]}, "run_times": {"this_property": ["r²SCAN single point (5 atoms, 200 k-points, spin-polarised, light settings): 6 s on 4 vCPUs (Intel Xeon).", "r²SCAN single point with exchange couplings (5 atoms, 1,125 k-points, spin-polarised): 13 min on 4 vCPUs (Intel Xeon).", "UppASD, classical Heisenberg Monte Carlo temperature scan with the model's ground state and spin waves (1 spin and 362 couplings per cell, supercells of some thousands of spins): 6.7 min on 2 vCPUs (AMD EPYC).", "Together these used 67 vCPU-minutes."]}}